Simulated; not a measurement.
{"formula": "CuPtTaO6", "space_group": "P4_2nm", "property": "magnetic ground state among collinear orders", "method": {"name": "r²SCAN+U (U = 3 eV on Cu)", "program": "dft", "known_error": "It can choose the wrong order, or give one to a crystal that really has none, and on three antiferromagnets of divalent Cu in our tests, r²SCAN with a U made the strongest coupling 1.3 to 1.9 times the measured one. Its competing phases and elements may have used any of our builds. Put on one zero, their energies agreed within 0.13 meV per atom in nine of ten, but about one magnetic run in fifty ended in another state."}, "notes": ["The moments are spins alone, and a site's is that within a sphere whose radius is about 0.4 of its atom's shortest bond.", "A label such as O1 counts that element's sites, in the structure's order.", "The values with spin–orbit coupling rest on a further run, with no atom moved and the spins started along c. All the others leave it out."], "caution": "Some of these results are doubtful; see the notes after them.", "values": {"magnetic_order": "ferromagnetic", "kind_of_order_is_decided_in_this_method": false, "net_moment_μB_per_formula_unit": 2.0, "magnetisation_T": 0.24, "site_moments_μB": {"Cu": 0.88, "Pt": 0.19, "O1": 0.12, "O2": 0.15, "O3": 0.16}, "spin_polarisation_at_fermi_level_percent": -90, "whole_band_gap_of_the_insulating_spin_eV": 1.85, "with_spin_orbit": {"sizes_of_spin_moments_μB": {"Cu": 0.87, "Pt": 0.17, "O": 0.13}, "net_spin_moment_μB_per_formula_unit": 1.89}, "without_it_on_the_same_k_points": {"sizes_of_spin_moments_μB": {"Cu": 0.88, "Pt": 0.19, "O": 0.14}, "net_spin_moment_μB_per_formula_unit": 2.0}, "list_of_orders": [{"order": "parallel spins", "energy_meV_per_magnetic_atom": 0}, {"order": "spins opposed in none of the Cu–Cu pairs at 4.61 Å and all at 5.66 Å", "energy_meV_per_magnetic_atom": 13.1}, {"order": "spins opposed in all of the Cu–Cu pairs at 4.61 Å and half at 5.66 Å", "energy_meV_per_magnetic_atom": 15.6}, {"order": "no moments", "energy_meV_per_magnetic_atom": 482}]}, "structure": {"cell": {"a": 4.609, "c": 9.248}, "sites": [["Cu", "2a", 0, 0, 0], ["Pt", "2a", 0, 0, 0.3352], ["Ta", "2a", 0, 0, 0.6684], ["O", "4c", 0.1966, 0.1966, 0.5039], ["O", "4c", 0.1955, 0.1955, 0.172], ["O", "4c", 0.2009, 0.2009, 0.8273]], "relaxed_in": "r²SCAN+U (U = 3 eV on Cu)", "starting_structure": "a calculated one from the Alexandria database"}, "ground_state": {"method": "r²SCAN+U", "program": "dft", "energy_above_hull_meV_per_atom": 81}, "notes_on_the_results": {"notes": ["By their coarse meshes of k-points, the list's energies can be several meV off.", "The polarisation is averaged over about 0.1 eV, and is negative since it favours the minority spin.", "The magnetic order is undecided, since the lowest states are too close to rank with confidence. One of them has opposed spins and no net moment, and the values are for another.", "This is the lowest state found from 12 collinear starts. The list's distances and energies, per Cu, are from rougher runs with fewer k-points, on the structure relaxed from parallel spins. With the two compared states relaxed and with the full k-points, the best other state lies 0.9 meV per Cu higher.", "The electrons with a U may settle in several states, and this is the lowest that a search found in this cell.", "It is a half-metal, with its gap in the majority spin. The polarisation's average reaches an edge of that gap, so the polarisation isn't a half-metal's 100% in the other spin, and the crystal may only be near one.", "The crystal comes out as a metal with its U, which suits insulators: a U favours moments, and an order of charges or orbitals that would open a gap can be missed.", "Spin–orbit coupling takes the ground state's density of states at the Fermi level from 0.27 to 0.33 per eV per atom."]}}